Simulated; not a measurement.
{"film": "amorphous In–Ga–Zn oxide (In:Ga:Zn = 2:2:1)", "defect": "one added H", "method": "Plane-wave PAW DFT in VASP 6.6.1, with the potentials In_d, Ga_d_GW, Zn, O and H, at 450 eV, in a periodic amorphous cell of about 72 metal atoms, made self-consistent at the one k-point (¼, ¼, ¼). Each run begins with a rough one in PBEsol, which in a charged cell gives a BRMIX warning, as it starts from neutral atoms. Every run is a single point at a structure that r²SCAN relaxed in our DFT code, in a cell that a learned potential had quenched. A defect's structure is a minimum from a search about one site. It needn't be the lowest there, nor its charge the stable one. The cell has one defect for about 100 O, and a uniform background cancels any charge. Its O are matched to the perfect film's by the least movement, which also names any vacant site, and a distance from the defect is from the nearest of that site and its H. r²SCAN and LAK are meta-GGAs, and HSE06 is a screened hybrid. A hyperfine coupling, as ESR or ENDOR sees it, is between the cell's one unpaired electron and a nucleus, with the atoms at rest, scalar relativity and no spin–orbit coupling. It has an isotropic (Fermi contact) part and a dipolar one, and its principal values include both. The core's polarisation is included for O, and left out for the metals. The nuclear g-factors are 5.586 for ¹H, −0.758 for ¹⁷O, 1.231 for ¹¹⁵In, 1.344 for ⁶⁹Ga and 0.350 for ⁶⁷Zn, from PySCF's table. An atom's spin is that within its own sphere, so the atoms' spins add up to less than one, and H's small sphere holds only about 37% of a neutral H atom's. The spread is the share of the atoms over which the spin lies, by the participation ratio of their spins' sizes. The pattern's standard deviation is that in field of all the ESR lines together, resolved splittings included, from the couplings of all the cell's In, Ga and H, taken as those isotopes, over all directions, at a g of 2 and in a much greater field. It isn't one line's width, and where one nucleus gives most of it, ESR may see separate lines. In, Ga and Zn count as bonded to O within 2.65, 2.35 and 2.5 Å, and to H within 2.45, 2.2 and 2.25, and H to O within 1.3.", "film's_making": "The film is modelled by 8 cubic, periodic and stoichiometric cells of 168 atoms, with no surface and no hydrogen of their own. A learned potential cooled each from a melt, at 10 K/ps from 1,900 to 700 K, at no pressure. r²SCAN relaxed the cells to zero pressure, though a cube keeps a shear stress of about 1 GPa, and aged them: it put a vacancy (neutral, and +2) or a proton at each O, or a hydride beside each metal atom, relaxed, undid that and relaxed again, and kept any form that was over 0.04 eV lower with no O–O or metal–metal bond. A wider search can still find lower ones. A sputtered or ALD film isn't made so, and its structure may differ.", "known_errors": "Such a form is almost never the stable one, and many sites have none. Of about 2,100, 99% lay over the mean of the two neighbouring charges in HSE06, and a neutral H atom by 1.7 to 3.2 eV. In eight small radicals in r²SCAN, each element's largest principal values were on average within 3% of those of PySCF with all electrons. In another, whose spin lies in a p orbital of O, r²SCAN's isotropic part there was 50% too large, and HSE06's 4%. At a Zn with spin in its d shell, the core's term that is left out can exceed the isotropic coupling. In six defects' cells in r²SCAN, four k-points moved the largest isotropic coupling by at most 3%, though in three the gap closed, so a larger cell, which wasn't tried, might not hold the electron so. LAK's and HSE06's values are at r²SCAN's structure, and would differ at their own. No second code has repeated a film.", "lab_check": "Against the largest principal values at ten nuclei, of interstitial Zn in ZnSe, H in CaF₂, muonium in MgO and the radicals ZnH, GaO and InO, HSE06's median miss was 5%, with eight within 30%, which passes our bars of 15% and three quarters. r²SCAN's was 5%, and LAK's 6%. But the only Ga and In among them, in GaO and InO, were 46 and 68% too small in HSE06, 30 and 44% in r²SCAN, and 10 and 12% in LAK. We found no measured coupling of a vacancy, or in a film.", "series": "Hyperfine couplings: added H atoms in amorphous In–Ga–Zn oxide (In:Ga:Zn = 2:2:1)", "cell": {"name": "cell 7, site 162", "atoms_with_no_defect": "In28 Ga28 Zn14 O98", "side_Å": 12.85, "film's_density_g/cm³": 5.88}, "charge": "0", "hydrogen_is": "H on metal", "atoms_within_4_Å_of_the_defect_or_described_below,_by_their_numbers_in_this_cell,_xyz_in_Å": "H 168: 0.00 0.00 0.00; Zn 65: 0.08 -1.39 -1.48; Zn 57: -1.29 -1.18 1.09; O 91: 1.03 0.24 -1.95; O 159: 0.30 -1.01 2.28; O 86: -1.74 -1.65 -0.83; O 75: 0.47 1.95 1.56; O 166: -1.06 2.13 -1.08; O 95: -2.30 0.63 1.10; O 80: 1.30 -2.27 -0.21; Ga 49: 1.84 -1.65 1.38; Zn 64: 2.70 -0.14 -1.05; Ga 52: -2.62 1.21 -0.67; Ga 46: 0.66 2.00 -2.13; Ga 53: -1.26 1.90 2.04; O 103: 2.91 -0.24 0.91; Ga 38: 0.64 0.28 3.54; O 130: 1.53 3.24 -0.96; Ga 55: 1.42 3.34 0.89; O 161: -1.57 -3.11 1.58", "electrons": "one fewer than O²⁻, OH⁻, H⁻ and H₂ need, as with a neutral H atom or a hole on O", "spin's_spread": {"r²SCAN": 0.024, "LAK": 0.024, "HSE06": 0.022}, "atom_with_the_most_spin_in_its_sphere": {"r²SCAN": "H 168", "LAK": "H 168", "HSE06": "H 168"}, "nuclei,_which_are_any_H_and_the_atoms_with_the_most_spin_or_contact_density": [{"nucleus": "¹H of atom 168", "neighbours_(and_how_many_O_each_metal_has)": "Zn at 2.03 Å (4 O), Zn at 2.06 Å (4 O); nearest O at 2.22 and 2.51 Å", "spin_in_s,_p_and_d": {"r²SCAN": "0.305 0.001 0.000", "LAK": "0.308 0.001 0.000", "HSE06": "0.316 0.001 0.000"}, "isotropic_coupling_MHz": {"r²SCAN": 1174, "LAK": 1179, "HSE06": 1197}, "principal_values_MHz": {"r²SCAN": [1171, 1175, 1177], "LAK": [1175, 1179, 1182], "HSE06": [1194, 1197, 1199]}}, {"nucleus": "¹⁷O of atom 91", "neighbours_(and_how_many_O_each_metal_has)": "Ga at 1.80 Å (5 O), Zn at 1.94 Å (4 O), Zn at 1.95 Å (4 O); H at 2.22 Å", "from_the_defect_Å": 2.22, "in_the_perfect_film": "Ga at 1.82 Å (5 O), Zn at 1.92 Å (4 O), Zn at 1.94 Å (4 O)", "moved_from_there_Å": 0.12, "spin_in_s,_p_and_d": {"r²SCAN": "0.005 0.099 0.000", "LAK": "0.005 0.110 0.000", "HSE06": "0.005 0.092 0.000"}, "isotropic_coupling_MHz": {"r²SCAN": -41.1, "HSE06": -38.0}, "principal_values_MHz": {"r²SCAN": [-21.2, -21.7, -80.2], "LAK": [-25.9, -26.7, -87.8], "HSE06": [-19.4, -19.8, -74.9]}}, {"nucleus": "¹⁷O of atom 86", "neighbours_(and_how_many_O_each_metal_has)": "Zn at 1.95 Å (4 O), Ga at 1.97 Å (6 O), Zn at 2.03 Å (4 O), In at 2.24 Å (6 O)", "from_the_defect_Å": 2.54, "in_the_perfect_film": "Ga at 1.92 Å (4 O), Zn at 1.95 Å (4 O), Ga at 2.05 Å (6 O), In at 2.48 Å (6 O)", "moved_from_there_Å": 0.35, "spin_in_s,_p_and_d": {"r²SCAN": "0.004 0.052 0.000", "LAK": "0.004 0.051 0.000", "HSE06": "0.004 0.050 0.000"}, "isotropic_coupling_MHz": {"r²SCAN": -33.0, "LAK": -33.9, "HSE06": -32.7}, "principal_values_MHz": {"r²SCAN": [-22.8, -22.9, -53.3], "LAK": [-24.3, -24.5, -52.9], "HSE06": [-22.7, -22.8, -52.7]}}, {"nucleus": "⁶⁷Zn of atom 57", "neighbours": "O at 1.99, 2.02, 2.03 and 2.07 Å; H at 2.06 Å; nearest metal Zn at 2.92 Å", "from_the_defect_Å": 2.06, "in_the_perfect_film": "O at 1.99, 2.02, 2.02 and 2.05 Å; nearest metal Ga at 2.72 Å", "moved_from_there_Å": 0.95, "spin_in_s,_p_and_d": {"r²SCAN": "-0.004 0.004 0.024", "LAK": "-0.004 0.004 0.024", "HSE06": "-0.003 0.005 0.021"}, "isotropic_coupling_MHz": {"r²SCAN": -20.4, "LAK": -19.0, "HSE06": -17.0}, "principal_values_MHz": {"r²SCAN": [-12.4, -22.3, -26.5], "LAK": [-10.9, -21.0, -25.1], "HSE06": [-9.2, -19.2, -22.6]}}, {"nucleus": "⁶⁷Zn of atom 65", "neighbours": "O at 1.95, 1.95, 1.97 and 2.06 Å; H at 2.03 Å; nearest metal Zn at 2.92 Å", "from_the_defect_Å": 2.03, "in_the_perfect_film": "O at 1.93, 1.94, 1.95 and 2.08 Å; nearest metal Zn at 2.91 Å", "moved_from_there_Å": 0.06, "spin_in_s,_p_and_d": {"r²SCAN": "-0.008 -0.005 0.028", "LAK": "-0.008 -0.006 0.029", "HSE06": "-0.008 -0.004 0.023"}, "isotropic_coupling_MHz": {"r²SCAN": -36.5, "LAK": -35.2, "HSE06": -33.6}, "principal_values_MHz": {"r²SCAN": [-29.8, -38.0, -41.8], "LAK": [-28.3, -36.7, -40.7], "HSE06": [-27.4, -35.2, -38.3]}}, {"nucleus": "⁶⁷Zn of atom 64", "neighbours": "O at 1.94, 1.97, 1.98 and 2.00 Å; nearest metal Zn at 2.94 Å", "from_the_defect_Å": 2.9, "in_the_perfect_film": "O at 1.92, 1.99, 2.00 and 2.01 Å; nearest metal Zn at 2.91 Å", "moved_from_there_Å": 0.09, "spin_in_s,_p_and_d": {"r²SCAN": "-0.001 -0.001 0.000", "LAK": "-0.001 -0.001 0.000", "HSE06": "-0.001 -0.001 0.000"}, "isotropic_coupling_MHz": {"r²SCAN": -4.4, "LAK": -5.2, "HSE06": -3.9}, "principal_values_MHz": {"r²SCAN": [-4.2, -4.4, -4.5], "LAK": [-5.0, -5.3, -5.4], "HSE06": [-3.8, -4.0, -4.0]}}, {"nucleus": "⁶⁹Ga of atom 46", "neighbours": "O at 1.80, 1.91, 2.02, 2.03 and 2.04 Å; nearest metal Ga at 2.82 Å", "from_the_defect_Å": 3.0, "in_the_perfect_film": "O at 1.82, 1.93, 1.98, 2.06 and 2.08 Å; nearest metal Ga at 2.93 Å", "moved_from_there_Å": 0.15, "spin_in_s,_p_and_d": {"r²SCAN": "-0.001 -0.001 0.001", "LAK": "-0.002 -0.001 0.001", "HSE06": "-0.001 -0.001 0.000"}, "isotropic_coupling_MHz": {"r²SCAN": -24.3, "LAK": -32.5, "HSE06": -21.2}, "principal_values_MHz": {"r²SCAN": [-23.0, -24.7, -25.3], "LAK": [-30.9, -33.0, -33.5], "HSE06": [-20.1, -21.4, -22.0]}}], "ESR_pattern's_standard_deviation_mT": {"whole": {"r²SCAN": 21.0, "LAK": 21.1, "HSE06": 21.4}, "without_the_nucleus_that_adds_most": {"r²SCAN": 1.7, "LAK": 1.8, "HSE06": 1.4}}, "run_times": ["r²SCAN single point with spin, and hyperfine couplings, in VASP (169 atoms): 1,764 s on 16 vCPUs (AMD EPYC).", "LAK single point with spin, and hyperfine couplings, in VASP (169 atoms): 2,095 s on 16 vCPUs (AMD EPYC).", "HSE06 single point with spin, and hyperfine couplings, in VASP (169 atoms): 4,682 s on 32 vCPUs (AMD EPYC)."]}